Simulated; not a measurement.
{"formula": "Cs4Mg3H10", "space_group": "Cmce", "property": "electronic permittivity and Born charges", "method": {"name": "HSE06 perturbation theory, with the ions held, on the structure from r²SCAN", "program": "dft", "known_error": "In our tests of HSE06 on 19 crystals without moments, the electronic permittivity was typically 2% from the measured one, and at worst 35% too low."}, "notes": ["The indices and the reflectance, at normal incidence, hold well below the gap and above the vibrations, and the polarisability is by Clausius and Mossotti's relation. A single permittivity is a mean over directions, and the single index and the reflectance follow from the mean electronic permittivity. The principal indices are listed lowest first, and the birefringence is their spread.", "Tensors have x along a and y in the plane of a and b, and a Born tensor is that of the atom at its site's listed position, with a row for each direction of the field. An element's sites are numbered in the structure's order.", "The structure's stability wasn't tested in HSE06.", "The remaining notes are on the crystal's structure and ground state.", "The measured crystal that matches it was made under high pressure, and may be only metastable at normal pressure.", "The gap in r²SCAN is typically 20 to 30% too narrow, by our tests."], "structure": {"cell": {"a": 6.236, "b": 14.729, "c": 13.708}, "sites": [["Cs", "8f", 0, 0.0464, 0.3609], ["Cs", "8f", 0, 0.2459, 0.1056], ["Mg", "4a", 0, 0, 0], ["Mg", "8f", 0, 0.1168, 0.8441], ["H", "8e", 0.25, 0.3918, 0.25], ["H", "8f", 0, 0.0235, 0.1416], ["H", "8f", 0, 0.2553, 0.3535], ["H", "16g", 0.2056, 0.0945, 0.9603]], "relaxed_in": "r²SCAN", "starting_structure": "a measured one, of the deuterated compound, from the Crystallography Open Database"}, "values": {"electronic_permittivity": 3.22, "refractive_index": 1.79, "principal_refractive_indices": [1.78, 1.796, 1.805], "birefringence": 0.025, "reflectance_below_the_gap": 0.081, "electronic_polarisability_Å3_per_formula_unit": 31.9, "electronic_permittivity_tensor": [[3.26, 0, 0], [0, 3.17, 0], [0, 0, 3.22]], "born_charges_e": [{"site": "Cs1", "mean": 1.14, "tensor": [[1.25, 0, 0], [0, 1.08, 0.08], [0, 0.09, 1.1]]}, {"site": "Cs2", "mean": 1.21, "tensor": [[1.18, 0, 0], [0, 1.29, 0.21], [0, 0.19, 1.17]]}, {"site": "Mg1", "mean": 1.54, "tensor": [[1.44, 0, 0], [0, 1.48, -0.26], [0, -0.25, 1.7]]}, {"site": "Mg2", "mean": 1.75, "tensor": [[1.78, 0, 0], [0, 1.59, -0.13], [0, -0.13, 1.86]]}, {"site": "H1", "mean": -1.0, "tensor": [[-1.17, 0, 0.24], [0, -0.78, 0], [0.24, 0, -1.05]]}, {"site": "H2", "mean": -0.96, "tensor": [[-0.85, 0, 0], [0, -0.97, 0], [0, 0.05, -1.07]]}, {"site": "H3", "mean": -0.99, "tensor": [[-0.95, 0, 0], [0, -1.11, 0.02], [0, 0.05, -0.92]]}, {"site": "H4", "mean": -0.96, "tensor": [[-0.98, -0.06, -0.05], [-0.06, -0.92, 0.09], [-0.08, 0.09, -0.97]]}]}, "ground_state": {"method": "r²SCAN", "program": "dft", "energy_above_hull_meV_per_atom": 0, "magnetic_order": "none"}, "run_times": {"this_property": ["HSE06 single point (34 atoms, 6 k-points): 19 s on 16 vCPUs (AMD EPYC).", "HSE06 DFPT permittivity and Born charges with their ground state (34 atoms, 6 k-points, further k-points of its own for the field's response): 49 s on 32 vCPUs (AMD EPYC).", "Together these used 31 vCPU-minutes."]}}